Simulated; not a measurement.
{"defect": "a vacancy of Si", "passivant": "N in place of C beside it", "place": "3.2 Å into the 4H-SiC from interface 1, the Si face, (0001), of 4H-SiC under nitrided SiO₂", "stack": "nitrided SiO₂ on the polar faces of 4H-SiC", "series": ["N at one Si vacancy (at Si136, a vacancy of Si) in a stack of nitrided SiO₂ on the polar faces of 4H-SiC, by the number of passivating atoms"], "model": "The clean cell has 283 atoms and is 11.1 × 11.1 Å in the plane. It repeats 15 Å of 4H-SiC and 12 Å of amorphous SiO₂, with no vacuum. In the plane the 4H-SiC has r²SCAN's lattice constant (a = 3.078 Å). The film is one small, fully bonded network of about 2.3 g/cm³, which stands in for the glass. It has five N atoms near interface 1, but its band edges and permittivity are taken as the pure oxide's. Interface 1 has six Si–O and five Si–N bonds to the film, with one C adatom on three Si. Interface 2 has three C–Si and three C–O bonds to the film, with eight threefold N atoms in place of C. The cell is one of 48 networks that were annealed by switching bonds under a model of springs, with three H atoms on chosen sorts of site. The learned potential PET-MAD relaxed the lowest, and r²SCAN chose among eight for a low energy, a clean gap, a small field in the channel and a usual density. The cell was aged until 47 anneals and pushes with PET-MAD proposed nothing that r²SCAN put 0.01 eV lower. r²SCAN then relaxed its atoms and its period. A real interface has many local structures, and this is only one.", "method": "Plane-wave PAW DFT in our DFT code, with waves that fade out about a cutoff of 510 eV and end at 561, the one k-point (¼, ¼, ¼) and 0.01 eV of Gaussian smearing. The meta-GGA r²SCAN and the screened hybrid HSE06 each relaxed all the atoms, at a fixed lattice. The learned potential PET-MAD, which knows no charge, relaxed 80 starts of the bare defect and 74 with the passivant, and proposed their forms. Rough neutral single points, and then the relaxed states' orbitals, suggested which charges could be stable with the Fermi level between about -0.3 and 3.4 eV on HSE06's scale below. No charge past ±4 was tried, nor past ±2 in a cell that differs from the clean one only by an O atom or an added H. r²SCAN relaxed the likeliest forms, and any that were built by rule, with the charge +4, +2, +1, 0, −1, −2, −3 or −4 when bare and +4, +3, +2, +1, 0, −1, −2 or −3 with the passivant. In each charge that the bare defect or the passivated one held, it also relaxed any new form among the lowest two that another learned potential found from those forms and 32 or more distortions. For the bare and the passivated defect that search had two rounds, whose starts and forms are counted together, repeats included. The second had more and other distortions, and handed up to twice as many forms to r²SCAN. HSE06 relaxed the lowest of them, and further starts. Each charge's lowest state was then solved again with a free spin and a search for lower electronic states. A charge counts only if it stays at the defect, and its periodic images are removed by this study's own solution of Komsa and Pasquarello's model for layered dielectrics. The single points are only of the charges that HSE06 holds. So small a cell can't show a shallow level. A layer's band edges are calculated apart, in the same functional on a k-mesh, and lined up by the potential at its inner atoms. They are the bulk material's, and lack a thin layer's confinement, though a monolayer's are those of the lone sheet. A crystal's have r²SCAN's shift from spin–orbit coupling, which nothing else has, and a glass's lie in the tails of its bands. No energy has vibrations or temperature.", "known_errors": "Against 10 measured activation energies of H₂'s reaction with dangling bonds and of the H's loss, with zero-point terms, HSE06 was 0.35 eV off on average (16% of their size). That missed our marks, but beat predicting no change between like cases. The others' mean misses were: HISS 0.36 eV (17%), r²SCAN 0.39 eV (18%). At the Si and Ge of a channel, its barriers counted from H₂ in the gas were on average 0.33 eV too low (21%), and its energies to free an H atom 0.48 eV too high (18%). Some of the measured barriers count from H₂ dissolved in the oxide, which could move that first error by 0.1 eV (6%) either way. Those are all in Si, SiGe, SiC or SiO₂, and no other material's, passivant's or step's energy was checked. r²SCAN's anharmonic X–H stretches were on average 2.6% from 12 measured ones, some of them on free surfaces. That failed our check, as it did no better between like cases than predicting no change. Against 10 measured levels of dangling bonds at Si and SiC under SiO₂, HSE06 was 0.58 eV off on average (28% of the gap). That failed our check, as it did no better between like cases than predicting no change. On Si its +1/0 levels were on average 0.31 eV too low (28%), and its 0/−1 levels 0.13 eV too high (12%). On SiC those of a C adatom over a second-layer C, which may not be the measured centre, were 2.01 eV too high (62%). On the hollow site, which was tried afterwards, its +1/0 level was 0.43 eV too low (13%), and its 0/−1 level 0.92 eV too high (28%). Against 46 measured levels of main-group defects in bulk crystals, placed in the middle of such stacks' channels, HSE06 gave a value for 43, and was 0.13 eV off on average (7% of the gap). That missed our marks, but beat predicting no change between like cases. Against 24 measured levels of transition metals placed likewise, HSE06 was 0.18 eV off on average (13% of the gap). That passed our check. Against 9 measured levels in insulators, which are less surely assigned, HSE06 gave a value for 7, and was 0.54 eV off on average (8% of the insulator's calculated gap), mostly too low. That missed our marks, but beat predicting no change between like cases. Against 36 measured valence offsets at insulators, HSE06 was 0.73 eV off on average (36% of their size), mostly too low. That missed our marks, but beat predicting no change between like cases. HSE06's isotropic hyperfine couplings were a median of 22% from 9 measured ones. That missed our marks, but beat predicting no change between like cases. A 4×4 k-mesh moved r²SCAN's formation energies of seven defects by up to 0.03 eV (about 1%) in a stack on Si that is 12 Å wide, and a Si vacancy's by 0.18 eV (about 5%) in one of 11 Å. The search for forms had one round unless the method says two, and it can miss a lower one, above all in a glass. After one round, a harder search put some charge over 0.1 eV lower in r²SCAN in 18 of 70 random defects, by 0.55 eV on average (19% of those formation energies) and up to 1.3. After two, a third round did so in 8 of 50 others, by 0.47 eV on average (23% of those formation energies) and up to 1.0. A state with fewer than two unpaired electrons had our DFT code's light search for lower electronic states, and its standard one lowered none of 180 such states. In 139 defects, VASP's r²SCAN levels on the same structures differed by 0.02 eV on average (0.8% of the first layer's HSE06 gap). In 73 cases drawn at random, a wider search from another seed found a passivated form over 0.1 eV lower in r²SCAN for 21, by up to 3.44 eV (74% of its binding energy). In 69 cases, VASP's r²SCAN binding energy on the same structures differed by 0.03 eV on average (0.5%).", "notes": ["Bare: In HSE06's charge +2, +1 and 0 a neighbouring C has moved into the vacant site and left its own, which makes another defect. So a level between such a charge and another joins two different defects.", "Bare: In HSE06's charge +2 and +1 the defect's rebonding has left Si139 short of a bond, about 3 Å away and 3.2 Å into the 4H-SiC from interface 1, the Si face, (0001), of 4H-SiC under nitrided SiO₂. A carrier on such an atom counts as staying at the defect, but the place given and the model of the images don't follow it there. ", "Bare: HSE06's charge 0 has opposed spins, and is a broken-symmetry state.", "Bare: At a level outside the gap of 4H-SiC, one of the two charges would in time give its carrier to those bands. It stays at the defect here, since this thin cell's gap is wider or its own atoms hold it.", "With the passivant: In HSE06's charge +3 and +2 a neighbouring C has moved into the vacant site and left its own, which makes another defect. So a level between such a charge and another joins two different defects.", "With the passivant: In HSE06 these atoms have left their sites in the clean stack, by up to 2.5 Å: in charge +3 and +1, C122. The energies and levels of such a charge include that rearrangement.", "With the passivant: In HSE06's charge +3 and +2 the defect's rebonding has left Si139 short of a bond, about 3 Å away and 3.1 Å into the 4H-SiC from interface 1, the Si face, (0001), of 4H-SiC under nitrided SiO₂. A carrier on such an atom counts as staying at the defect, but the place given and the model of the images don't follow it there. ", "With the passivant: HSE06's charge 0 has opposed spins, and is a broken-symmetry state.", "With the passivant: In HISS charge −1 has another spin than in HSE06."], "conventions": "Edges, levels and orbitals count from each functional's own valence edge of 4H-SiC, where that layer comes nearest to the bare defect. A built-in field makes that edge vary with depth, which moves any energy that changes the charge. A binding energy is what it takes to remove the passivant, and a reaction energy is negative where passivation gives energy off. A solid element has its r²SCAN structure, a dense k-mesh, and no spin unless it's Cr, Mn, Fe, Co or Ni. An energy at an edge or at mid-gap has the Fermi level there in 4H-SiC, and each defect in its lowest held charge. Atoms keep their numbers in the clean stack, added ones follow those, and z runs across the layers. Each near atom is at its periodic image nearest the defect, so a bond may cross the cell's edge. An IAO charge is an atom's charge in our DFT code's intrinsic atomic orbitals.", "band_edges_eV": {"HSE06": {"4H-SiC": {"valence": 0.0, "conduction": 3.13}, "amorphous SiO₂": {"valence": -2.52, "conduction": 4.95}}, "HISS": {"4H-SiC": {"valence": 0.0, "conduction": 3.67}, "amorphous SiO₂": {"valence": -2.9, "conduction": 5.64}}, "TASK": {"4H-SiC": {"valence": 0.0, "conduction": 2.96}, "amorphous SiO₂": {"valence": -2.35, "conduction": 6.15}}, "r²SCAN": {"4H-SiC": {"valence": 0.0, "conduction": 2.6}, "amorphous SiO₂": {"valence": -2.09, "conduction": 4.27}}, "G₀W₀ from HSE06, in the bulk crystal, on HSE06's scale, with no like correction to the defect's levels": {"known_error": "G₀W₀'s edges aren't shown to be better than the hybrids'. It has no vertex terms or vibrations, its gap of Si is 1.41 eV, or 26% over the 1.12 measured at room temperature, and a start from r²SCAN made seven crystals' gaps 6 to 15% narrower.", "4H-SiC": {"valence": -0.68, "conduction": 3.01}}}, "reaction_energy_at_mid-gap_eV": {"exchanging atoms with N₂ molecules and graphite": {"HSE06": -2.14, "HISS": -2.7, "r²SCAN": -2.95}}, "effect on the gap of 4H-SiC": {"bare, it has a deep level in the gap; with the passivant, it has a deep level in the gap": ["HSE06", "HISS", "TASK", "r²SCAN"]}, "lowest_held_charges_as_the_Fermi_level_rises_through_that_gap": {"bare": {"HSE06": ["+2", "+1", "0", "−2", "−3"], "HISS": ["+2", "+1", "0", "−1", "−2", "−3"], "TASK": ["+2", "+1", "−1", "−2", "−3", "−4"], "r²SCAN": ["+2", "+1", "−1", "−2", "−3"]}, "passivated": {"HSE06": ["+3", "+2", "+1", "0", "−1", "−2", "−3"], "HISS": ["+3", "+2", "0", "−1", "−2", "−3"], "TASK": ["+3", "0", "−1", "−2", "−3"], "r²SCAN": ["+3", "+2", "0", "−1", "−2", "−3"]}}, "charge_transition_levels_eV": {"bare": {"+2/+1": {"HSE06": 1.01, "HISS": 1.16, "TASK": 0.73, "r²SCAN": 0.64}, "+1/0": {"HSE06": 1.8, "HISS": 2.1, "TASK": 1.58, "r²SCAN": 1.41}, "+1/−1": {"HSE06": 2.01, "HISS": 2.15, "TASK": 1.34, "r²SCAN": 1.33}, "0/−1, which are never the lowest together in HSE06": {"HSE06": 2.21, "HISS": 2.2, "TASK": 1.09, "r²SCAN": 1.26}, "0/−2": {"HSE06": 2.16, "HISS": 2.39, "TASK": 1.37, "r²SCAN": 1.48}, "−1/−2, which are never the lowest together in HSE06": {"HSE06": 2.1, "HISS": 2.58, "TASK": 1.65, "r²SCAN": 1.71}, "−2/−3": {"HSE06": 2.77, "HISS": 3.15, "TASK": 2.4, "r²SCAN": 2.41}, "−3/−4": {"HSE06": 3.24, "HISS": 3.72, "TASK": 2.92, "r²SCAN": 2.88}}, "passivated": {"+3/+2": {"HSE06": 0.36, "HISS": 0.5, "TASK": 0.12, "r²SCAN": 0.04}, "+2/+1": {"HSE06": 0.46, "HISS": 0.81, "TASK": 0.13, "r²SCAN": 0.19}, "+2/0": {"HSE06": 0.63, "HISS": 0.66, "TASK": 0.06, "r²SCAN": 0.1}, "+1/0": {"HSE06": 0.8, "HISS": 0.52, "TASK": -0.01, "r²SCAN": 0.0}, "0/−1": {"HSE06": 1.51, "HISS": 1.94, "TASK": 1.08, "r²SCAN": 1.09}, "−1/−2": {"HSE06": 2.1, "HISS": 2.58, "TASK": 1.68, "r²SCAN": 1.73}, "−2/−3": {"HSE06": 2.75, "HISS": 3.19, "TASK": 2.41, "r²SCAN": 2.41}}}, "agreement_of_the_functionals": {"all_give_the_reaction_with_the_elements_one_sign": true}, "bare_at_mid-gap_in_HSE06": [{"charge": "+1", "net_spin_moment_mu_B": 1, "atoms": [{"atom": "C121", "bonds_angstrom": {"C122": 1.588, "Si150": 1.91, "Si144": 1.925, "Si106": 1.962}, "bond_angles_degrees": [100.2, 101.4, 105.3, 105.6, 120.5, 122.0], "iao_charge": -0.75, "iao_charge_in_the_clean_stack": -1.06}, {"atom": "C131", "bonds_angstrom": {"C122": 1.565, "Si141": 1.926, "Si147": 1.928, "Si116": 1.958}, "bond_angles_degrees": [101.7, 101.8, 106.2, 106.2, 119.7, 120.0], "iao_charge": -0.74, "iao_charge_in_the_clean_stack": -1.05}, {"atom": "C122", "bonds_angstrom": {"C131": 1.565, "C121": 1.588, "C151": 1.616}, "bond_angles_degrees": [116.7, 119.5, 120.4], "iao_charge": -0.04, "iao_charge_in_the_clean_stack": -1.08}, {"atom": "C151", "bonds_angstrom": {"C122": 1.616, "Si167": 1.921, "Si172": 1.931, "Si166": 1.943}, "bond_angles_degrees": [102.0, 104.7, 108.7, 110.7, 115.2, 116.0], "iao_charge": -0.76, "iao_charge_in_the_clean_stack": -1.03}, {"atom": "Si107", "bonds_angstrom": {"C92": 1.886, "C94": 1.888, "C91": 1.891, "Si137": 2.571}, "bond_angles_degrees": [73.0, 107.3, 109.7, 111.1, 123.3, 124.9], "iao_charge": 0.74, "iao_charge_in_the_clean_stack": 1.06}, {"atom": "Si137", "bonds_angstrom": {"C152": 1.742, "C123": 1.861, "C133": 1.872, "Si107": 2.571}, "bond_angles_degrees": [99.5, 101.1, 101.5, 102.6, 115.8, 137.2], "iao_charge": 0.86, "iao_charge_in_the_clean_stack": 1.1}, {"atom": "Si139", "bonds_angstrom": {"C125": 1.83, "C127": 1.831, "C154": 1.834}, "bond_angles_degrees": [112.6, 115.1, 116.2], "iao_charge": 1.05, "iao_charge_in_the_clean_stack": 1.06}], "distances_across_the_defect_angstrom": {"C131–C122": 1.57, "C121–C122": 1.59, "C122–C151": 1.62, "C121–C131": 2.68, "C131–C151": 2.75, "C121–C151": 2.78}, "new_bonds_angstrom": {"Si107–Si137": 2.57, "C121–C122": 1.59, "C122–C131": 1.57, "C122–C151": 1.62}, "broken_bonds_angstrom": {"Si107–C122": 3.58, "C122–Si137": 3.52, "C122–Si139": 3.62}, "largest_move_of_a_host_atom_angstrom": {"within 5 Å": 2.38, "beyond": 0.18}, "hirshfeld_spins": {"C122": 0.49}, "hyperfine_couplings_MHz": [{"atom": "C122", "isotope": "C-13", "isotropic": 125.2, "principal_values": [61.2, 61.2, 253.1]}, {"atom": "Si141", "isotope": "Si-29", "isotropic": -79.0, "principal_values": [-88.8, -74.7, -73.4]}, {"atom": "Si172", "isotope": "Si-29", "isotropic": -80.4, "principal_values": [-88.8, -76.5, -76.0]}, {"atom": "Si150", "isotope": "Si-29", "isotropic": -71.8, "principal_values": [-80.8, -68.0, -66.7]}], "localised_orbitals": [{"eV": 0.69, "spin": "up", "filling": 1.0, "share_on_the_near_atoms": 0.77, "largest_shares": {"C122": 0.36, "C131": 0.07, "C121": 0.07, "C151": 0.06}}, {"eV": 2.82, "spin": "down", "filling": 0.0, "share_on_the_near_atoms": 0.69, "largest_shares": {"C122": 0.33}}], "included_correction_for_periodic_images_eV": 0.08}], "passivated_in_HSE06": [{"charge": "+3", "net_spin_moment_mu_B": 0, "atoms": [{"atom": "N284", "bonds_angstrom": {"Si144": 1.759, "Si150": 1.775, "Si106": 1.783}, "bond_angles_degrees": [111.7, 115.8, 116.4], "iao_charge": -1.04}, {"atom": "C131", "bonds_angstrom": {"C122": 1.328, "Si147": 2.011, "Si141": 2.056, "Si116": 2.134}, "bond_angles_degrees": [101.2, 101.5, 102.4, 102.4, 108.4, 138.7], "iao_charge": -0.62, "iao_charge_in_the_clean_stack": -1.05}, {"atom": "C122", "bonds_angstrom": {"C131": 1.328, "C151": 1.359}, "bond_angles_degrees": [159.8], "iao_charge": 0.24, "iao_charge_in_the_clean_stack": -1.08}, {"atom": "C151", "bonds_angstrom": {"C122": 1.359, "Si167": 1.986, "Si166": 2.053, "Si172": 2.062}, "bond_angles_degrees": [100.3, 100.8, 106.7, 111.5, 112.4, 124.4], "iao_charge": -0.67, "iao_charge_in_the_clean_stack": -1.03}, {"atom": "Si107", "bonds_angstrom": {"C94": 1.878, "C92": 1.878, "C91": 1.889, "Si137": 2.558}, "bond_angles_degrees": [72.8, 109.5, 110.2, 111.5, 121.1, 124.1], "iao_charge": 0.76, "iao_charge_in_the_clean_stack": 1.06}, {"atom": "Si137", "bonds_angstrom": {"C152": 1.746, "C123": 1.868, "C133": 1.874, "Si107": 2.558}, "bond_angles_degrees": [99.9, 100.7, 100.9, 103.3, 116.6, 136.5], "iao_charge": 0.85, "iao_charge_in_the_clean_stack": 1.1}, {"atom": "Si139", "bonds_angstrom": {"C127": 1.825, "C125": 1.83, "C154": 1.848}, "bond_angles_degrees": [112.3, 115.5, 115.7], "iao_charge": 1.04, "iao_charge_in_the_clean_stack": 1.06}], "distances_across_the_defect_angstrom": {"C131–C122": 1.33, "C122–C151": 1.36, "C131–C151": 2.65}, "new_bonds_angstrom": {"Si106–N284": 1.78, "Si107–Si137": 2.56, "C122–C131": 1.33, "C122–C151": 1.36, "Si144–N284": 1.76, "Si150–N284": 1.77}, "broken_bonds_angstrom": {"Si107–C122": 3.88, "C122–Si137": 3.82, "C122–Si139": 3.34}, "largest_move_of_a_host_atom_angstrom": {"within 5 Å": 2.54, "beyond": 0.21}, "localised_orbitals": [{"eV": 0.8, "spin": "both", "filling": 0.0, "share_on_the_near_atoms": 0.45, "largest_shares": {"C122": 0.22, "Si139": 0.11, "C131": 0.07, "C151": 0.06}}, {"eV": 1.06, "spin": "both", "filling": 0.0, "share_on_the_near_atoms": 0.69, "largest_shares": {"C122": 0.32, "C131": 0.09, "C151": 0.07, "Si166": 0.07}}], "included_correction_for_periodic_images_eV": 0.6}, {"charge": "+2", "net_spin_moment_mu_B": 1, "atoms": [{"atom": "N284", "bonds_angstrom": {"Si144": 1.758, "Si106": 1.778, "Si150": 1.778}, "bond_angles_degrees": [112.0, 115.8, 116.7], "iao_charge": -1.04}, {"atom": "C131", "bonds_angstrom": {"C122": 1.4, "Si141": 1.954, "Si147": 1.979, "Si116": 2.054}, "bond_angles_degrees": [96.6, 102.0, 104.9, 109.6, 111.4, 130.4], "iao_charge": -0.67, "iao_charge_in_the_clean_stack": -1.05}, {"atom": "C122", "bonds_angstrom": {"C131": 1.4, "C151": 1.427}, "bond_angles_degrees": [144.4], "iao_charge": 0.08, "iao_charge_in_the_clean_stack": -1.08}, {"atom": "C151", "bonds_angstrom": {"C122": 1.427, "Si167": 1.957, "Si172": 1.964, "Si166": 2.018}, "bond_angles_degrees": [96.9, 105.6, 109.6, 112.7, 114.1, 116.7], "iao_charge": -0.7, "iao_charge_in_the_clean_stack": -1.03}, {"atom": "Si107", "bonds_angstrom": {"C92": 1.881, "C94": 1.887, "C91": 1.893, "Si137": 2.53}, "bond_angles_degrees": [73.6, 108.6, 110.1, 111.1, 121.8, 124.4], "iao_charge": 0.74, "iao_charge_in_the_clean_stack": 1.06}, {"atom": "Si137", "bonds_angstrom": {"C152": 1.746, "C123": 1.87, "C133": 1.878, "Si107": 2.53}, "bond_angles_degrees": [99.8, 100.8, 101.0, 103.6, 116.2, 136.5], "iao_charge": 0.85, "iao_charge_in_the_clean_stack": 1.1}, {"atom": "Si139", "bonds_angstrom": {"C125": 1.828, "C127": 1.837, "C154": 1.845}, "bond_angles_degrees": [113.2, 114.6, 114.6], "iao_charge": 1.05, "iao_charge_in_the_clean_stack": 1.06}], "distances_across_the_defect_angstrom": {"C131–C122": 1.4, "C122–C151": 1.43, "C131–C151": 2.69}, "new_bonds_angstrom": {"Si106–N284": 1.78, "Si107–Si137": 2.53, "C122–C131": 1.4, "C122–C151": 1.43, "Si144–N284": 1.76, "Si150–N284": 1.78}, "broken_bonds_angstrom": {"Si107–C122": 3.7, "C122–Si137": 3.65, "C122–Si139": 3.11}, "largest_move_of_a_host_atom_angstrom": {"within 5 Å": 2.35, "beyond": 0.21}, "hirshfeld_spins": {"C122": 0.45, "C131": 0.07, "C151": 0.07}, "hyperfine_couplings_MHz": [{"atom": "C122", "isotope": "C-13", "isotropic": 165.8, "principal_values": [107.7, 116.4, 273.3]}, {"atom": "Si141", "isotope": "Si-29", "isotropic": -87.8, "principal_values": [-107.9, -78.2, -77.4]}, {"atom": "Si172", "isotope": "Si-29", "isotropic": -87.2, "principal_values": [-104.0, -79.0, -78.6]}, {"atom": "Si137", "isotope": "Si-29", "isotropic": -32.2, "principal_values": [-37.8, -29.7, -29.0]}], "localised_orbitals": [{"eV": -0.34, "spin": "up", "filling": 1.0, "share_on_the_near_atoms": 0.52, "largest_shares": {"C122": 0.23, "C131": 0.09, "C151": 0.08, "Si107": 0.04}}, {"eV": 1.22, "spin": "down", "filling": 0.0, "share_on_the_near_atoms": 0.4, "largest_shares": {"C122": 0.21, "Si139": 0.16, "C131": 0.04, "Si107": 0.04}}, {"eV": 1.35, "spin": "up", "filling": 0.0, "share_on_the_near_atoms": 0.57, "largest_shares": {"C122": 0.3, "Si139": 0.09, "C131": 0.06, "C151": 0.06}}, {"eV": 1.75, "spin": "down", "filling": 0.0, "share_on_the_near_atoms": 0.71, "largest_shares": {"C122": 0.39, "C131": 0.07, "C151": 0.07}}], "included_correction_for_periodic_images_eV": 0.27}, {"charge": "+1", "net_spin_moment_mu_B": 0, "atoms": [{"atom": "N284", "bonds_angstrom": {"Si144": 1.754, "Si106": 1.765, "Si150": 1.772}, "bond_angles_degrees": [112.5, 115.9, 116.9], "iao_charge": -1.06}, {"atom": "C131", "bonds_angstrom": {"C122": 1.459, "Si141": 1.958, "Si147": 1.966, "Si116": 2.027}, "bond_angles_degrees": [88.5, 102.7, 103.2, 108.5, 121.8, 127.4], "iao_charge": -0.68, "iao_charge_in_the_clean_stack": -1.05}, {"atom": "C122", "bonds_angstrom": {"C131": 1.459, "C151": 1.499}, "bond_angles_degrees": [128.3], "iao_charge": -0.05, "iao_charge_in_the_clean_stack": -1.08}, {"atom": "C151", "bonds_angstrom": {"C122": 1.499, "Si167": 1.936, "Si172": 1.949, "Si166": 1.992}, "bond_angles_degrees": [90.9, 106.5, 112.1, 112.5, 113.1, 119.1], "iao_charge": -0.73, "iao_charge_in_the_clean_stack": -1.03}, {"atom": "Si107", "bonds_angstrom": {"C92": 1.882, "C94": 1.899, "C91": 1.9, "Si137": 2.487}, "bond_angles_degrees": [74.6, 106.9, 110.5, 111.0, 122.9, 124.6], "iao_charge": 0.72, "iao_charge_in_the_clean_stack": 1.06}, {"atom": "Si137", "bonds_angstrom": {"C152": 1.752, "C123": 1.874, "C133": 1.878, "Si107": 2.487}, "bond_angles_degrees": [98.8, 101.2, 101.9, 104.5, 115.7, 135.6], "iao_charge": 0.85, "iao_charge_in_the_clean_stack": 1.1}, {"atom": "Si139", "bonds_angstrom": {"C125": 1.852, "C154": 1.866, "C127": 1.988}, "bond_angles_degrees": [104.2, 105.1, 114.7], "iao_charge": 0.96, "iao_charge_in_the_clean_stack": 1.06}], "distances_across_the_defect_angstrom": {"C131–C122": 1.46, "C122–C151": 1.5, "C131–C151": 2.66}, "new_bonds_angstrom": {"Si106–N284": 1.76, "Si107–Si137": 2.49, "C122–C131": 1.46, "C122–C151": 1.5, "Si144–N284": 1.75, "Si150–N284": 1.77}, "broken_bonds_angstrom": {"Si107–C122": 3.54, "C122–Si137": 3.49, "C122–Si139": 2.44}, "largest_move_of_a_host_atom_angstrom": {"within 5 Å": 2.12, "beyond": 0.22}, "localised_orbitals": [{"eV": -0.27, "spin": "both", "filling": 1.0, "share_on_the_near_atoms": 0.37, "largest_shares": {"C122": 0.12, "Si107": 0.08, "Si137": 0.07, "C92": 0.06}}, {"eV": 1.85, "spin": "both", "filling": 0.0, "share_on_the_near_atoms": 0.67, "largest_shares": {"C122": 0.38, "C131": 0.08, "C151": 0.06}}, {"eV": 2.68, "spin": "both", "filling": 0.0, "share_on_the_near_atoms": 0.53, "largest_shares": {"Si139": 0.29, "C122": 0.09, "C127": 0.07, "Si137": 0.06}}], "included_correction_for_periodic_images_eV": 0.07}, {"charge": "0", "net_spin_moment_mu_B": 1, "atoms": [{"atom": "N284", "bonds_angstrom": {"Si144": 1.77, "Si150": 1.771, "Si106": 1.773}, "bond_angles_degrees": [114.6, 114.9, 116.0], "iao_charge": -1.05}, {"atom": "C131", "bonds_angstrom": {"Si147": 1.846, "Si141": 1.857, "Si116": 1.863}, "bond_angles_degrees": [114.4, 114.6, 115.8], "iao_charge": -0.82, "iao_charge_in_the_clean_stack": -1.05}, {"atom": "C122", "bonds_angstrom": {"Si107": 1.809, "Si137": 1.825, "Si139": 1.839}, "bond_angles_degrees": [107.6, 116.1, 121.0], "iao_charge": -0.85, "iao_charge_in_the_clean_stack": -1.08}, {"atom": "C151", "bonds_angstrom": {"Si167": 1.851, "Si172": 1.861, "Si166": 1.866}, "bond_angles_degrees": [116.7, 117.7, 125.0], "iao_charge": -0.82, "iao_charge_in_the_clean_stack": -1.03}], "distances_across_the_defect_angstrom": {"C131–C122": 3.39, "C131–C151": 3.76, "C122–C151": 3.85}, "new_bonds_angstrom": {"Si106–N284": 1.77, "Si144–N284": 1.77, "Si150–N284": 1.77}, "largest_move_of_a_host_atom_angstrom": {"within 5 Å": 0.49, "beyond": 0.13}, "hirshfeld_spins": {"C151": 0.6, "C122": 0.56, "C131": -0.56}, "hyperfine_couplings_MHz": [{"atom": "C122", "isotope": "C-13", "isotropic": 99.2, "principal_values": [37.2, 38.4, 221.9]}, {"atom": "C131", "isotope": "C-13", "isotropic": -94.7, "principal_values": [-216.5, -34.0, -33.6]}, {"atom": "C151", "isotope": "C-13", "isotropic": 62.2, "principal_values": [-2.2, -1.8, 190.5]}, {"atom": "Si172", "isotope": "Si-29", "isotropic": 31.3, "principal_values": [30.0, 30.8, 33.1]}], "localised_orbitals": [{"eV": 1.89, "spin": "down", "filling": 0.0, "share_on_the_near_atoms": 0.66, "largest_shares": {"C151": 0.42, "C122": 0.13}}, {"eV": 2.14, "spin": "up", "filling": 0.0, "share_on_the_near_atoms": 0.7, "largest_shares": {"C131": 0.55}}, {"eV": 2.26, "spin": "down", "filling": 0.0, "share_on_the_near_atoms": 0.65, "largest_shares": {"C122": 0.41, "C151": 0.15}}], "included_correction_for_periodic_images_eV": 0.0}, {"charge": "−1", "net_spin_moment_mu_B": 2, "atoms": [{"atom": "N284", "bonds_angstrom": {"Si106": 1.758, "Si144": 1.768, "Si150": 1.77}, "bond_angles_degrees": [114.9, 115.5, 116.9], "iao_charge": -1.05}, {"atom": "C131", "bonds_angstrom": {"Si147": 1.837, "Si141": 1.844, "Si116": 1.849}, "bond_angles_degrees": [114.5, 115.0, 115.4], "iao_charge": -0.87, "iao_charge_in_the_clean_stack": -1.05}, {"atom": "C122", "bonds_angstrom": {"Si107": 1.8, "Si137": 1.817, "Si139": 1.835}, "bond_angles_degrees": [107.9, 115.9, 121.2], "iao_charge": -0.87, "iao_charge_in_the_clean_stack": -1.08}, {"atom": "C151", "bonds_angstrom": {"Si167": 1.795, "Si172": 1.804, "Si166": 1.818}, "bond_angles_degrees": [115.7, 116.8, 124.6], "iao_charge": -1.12, "iao_charge_in_the_clean_stack": -1.03}], "distances_across_the_defect_angstrom": {"C131–C122": 3.39, "C131–C151": 3.65, "C122–C151": 3.74}, "new_bonds_angstrom": {"Si106–N284": 1.76, "Si144–N284": 1.77, "Si150–N284": 1.77}, "largest_move_of_a_host_atom_angstrom": {"within 5 Å": 0.36, "beyond": 0.13}, "hirshfeld_spins": {"C122": 0.55, "C131": 0.54, "C151": 0.16}, "hyperfine_couplings_MHz": [{"atom": "C122", "isotope": "C-13", "isotropic": 55.1, "principal_values": [25.0, 25.4, 114.7]}, {"atom": "C131", "isotope": "C-13", "isotropic": 55.8, "principal_values": [26.3, 26.6, 114.6]}, {"atom": "C151", "isotope": "C-13", "isotropic": 17.4, "principal_values": [8.2, 8.5, 35.6]}, {"atom": "Si107", "isotope": "Si-29", "isotropic": 15.4, "principal_values": [13.9, 15.7, 16.7]}], "localised_orbitals": [{"eV": 0.33, "spin": "up", "filling": 1.0, "share_on_the_near_atoms": 0.51, "largest_shares": {"C131": 0.21, "C122": 0.17, "C128": 0.05, "C132": 0.04}}, {"eV": 0.88, "spin": "up", "filling": 1.0, "share_on_the_near_atoms": 0.6, "largest_shares": {"C151": 0.51, "C181": 0.08}}, {"eV": 1.22, "spin": "down", "filling": 1.0, "share_on_the_near_atoms": 0.63, "largest_shares": {"C151": 0.41, "C131": 0.07}}, {"eV": 2.3, "spin": "down", "filling": 0.0, "share_on_the_near_atoms": 0.67, "largest_shares": {"C122": 0.23, "C131": 0.21, "C151": 0.14}}, {"eV": 2.85, "spin": "down", "filling": 0.0, "share_on_the_near_atoms": 0.66, "largest_shares": {"C131": 0.28, "C122": 0.28}}], "included_correction_for_periodic_images_eV": 0.06, "near_atoms_angstrom": {"N284": [-0.98, -0.28, -0.4], "Si150": [-1.19, -1.88, 0.33], "Si144": [-2.0, 0.99, 0.28], "Si106": [-0.78, -0.23, -2.15], "C131": [2.36, -1.1, -0.31], "C122": [1.48, 2.17, -0.47], "C151": [0.96, 0.32, 2.74], "C159": [-1.97, 1.04, 2.17], "C165": [-1.17, -1.87, 2.24], "C124": [0.07, -3.15, -0.27], "C133": [-1.63, 2.69, -0.42], "Si137": [0.1, 3.23, 0.04], "Si116": [2.23, -0.97, -2.15], "Si141": [1.77, -2.7, 0.4], "Si166": [-0.23, 1.69, 2.78], "Si107": [1.4, 1.98, -2.26], "Si172": [0.53, -1.42, 2.99], "C105": [-1.19, -1.95, -2.81], "C99": [-2.05, 0.99, -2.84], "C135": [-2.89, -2.44, -0.28], "C126": [-3.75, 0.52, -0.29], "Si139": [3.08, 2.47, 0.38], "Si147": [3.93, -0.46, 0.38], "Si167": [2.68, 0.77, 2.97]}}, {"charge": "−2", "net_spin_moment_mu_B": 1, "atoms": [{"atom": "N284", "bonds_angstrom": {"Si106": 1.755, "Si150": 1.762, "Si144": 1.767}, "bond_angles_degrees": [115.4, 115.6, 117.6], "iao_charge": -1.04}, {"atom": "C131", "bonds_angstrom": {"Si147": 1.835, "Si116": 1.841, "Si141": 1.844}, "bond_angles_degrees": [114.6, 115.4, 115.4], "iao_charge": -0.87, "iao_charge_in_the_clean_stack": -1.05}, {"atom": "C122", "bonds_angstrom": {"Si107": 1.753, "Si137": 1.779, "Si139": 1.79}, "bond_angles_degrees": [106.4, 113.3, 119.3], "iao_charge": -1.17, "iao_charge_in_the_clean_stack": -1.08}, {"atom": "C151", "bonds_angstrom": {"Si172": 1.779, "Si167": 1.781, "Si166": 1.798}, "bond_angles_degrees": [115.3, 117.2, 125.8], "iao_charge": -1.2, "iao_charge_in_the_clean_stack": -1.03}], "distances_across_the_defect_angstrom": {"C131–C122": 3.31, "C131–C151": 3.7, "C122–C151": 3.73}, "new_bonds_angstrom": {"Si106–N284": 1.76, "Si144–N284": 1.77, "Si150–N284": 1.76}, "largest_move_of_a_host_atom_angstrom": {"within 5 Å": 0.42, "beyond": 0.14}, "hirshfeld_spins": {"C131": 0.53, "C122": 0.09}, "hyperfine_couplings_MHz": [{"atom": "C131", "isotope": "C-13", "isotropic": 114.1, "principal_values": [56.2, 56.3, 229.7]}, {"atom": "C122", "isotope": "C-13", "isotropic": 40.8, "principal_values": [30.6, 30.7, 61.3]}, {"atom": "Si116", "isotope": "Si-29", "isotropic": 32.2, "principal_values": [30.3, 32.0, 34.4]}, {"atom": "Si147", "isotope": "Si-29", "isotropic": 31.1, "principal_values": [30.1, 30.7, 32.5]}], "localised_orbitals": [{"eV": 1.42, "spin": "down", "filling": 1.0, "share_on_the_near_atoms": 0.62, "largest_shares": {"C151": 0.28, "C122": 0.18, "C131": 0.06, "C181": 0.05}}, {"eV": 1.52, "spin": "up", "filling": 1.0, "share_on_the_near_atoms": 0.65, "largest_shares": {"C122": 0.26, "C151": 0.22, "C131": 0.07, "C181": 0.04}}, {"eV": 1.76, "spin": "up", "filling": 1.0, "share_on_the_near_atoms": 0.64, "largest_shares": {"C151": 0.31, "C122": 0.25}}, {"eV": 1.94, "spin": "down", "filling": 1.0, "share_on_the_near_atoms": 0.66, "largest_shares": {"C122": 0.3, "C151": 0.25}}, {"eV": 3.1, "spin": "down", "filling": 0.0, "share_on_the_near_atoms": 0.69, "largest_shares": {"C131": 0.47, "C122": 0.08}}], "included_correction_for_periodic_images_eV": 0.29}, {"charge": "−3", "net_spin_moment_mu_B": 0, "atoms": [{"atom": "N284", "bonds_angstrom": {"Si106": 1.752, "Si144": 1.76, "Si150": 1.76}, "bond_angles_degrees": [116.1, 116.2, 117.3], "iao_charge": -1.04}, {"atom": "C131", "bonds_angstrom": {"Si116": 1.779, "Si141": 1.783, "Si147": 1.784}, "bond_angles_degrees": [113.6, 114.6, 114.9], "iao_charge": -1.19, "iao_charge_in_the_clean_stack": -1.05}, {"atom": "C122", "bonds_angstrom": {"Si107": 1.74, "Si137": 1.758, "Si139": 1.78}, "bond_angles_degrees": [107.8, 114.9, 119.6], "iao_charge": -1.22, "iao_charge_in_the_clean_stack": -1.08}, {"atom": "C151", "bonds_angstrom": {"Si172": 1.776, "Si167": 1.779, "Si166": 1.792}, "bond_angles_degrees": [115.8, 116.6, 126.7], "iao_charge": -1.2, "iao_charge_in_the_clean_stack": -1.03}], "distances_across_the_defect_angstrom": {"C131–C122": 3.35, "C131–C151": 3.72, "C122–C151": 3.79}, "new_bonds_angstrom": {"Si106–N284": 1.75, "Si144–N284": 1.76, "Si150–N284": 1.76}, "largest_move_of_a_host_atom_angstrom": {"within 5 Å": 0.45, "beyond": 0.14}, "localised_orbitals": [{"eV": 1.71, "spin": "both", "filling": 1.0, "share_on_the_near_atoms": 0.64, "largest_shares": {"C151": 0.19, "C131": 0.17, "C122": 0.14, "C181": 0.03}}, {"eV": 2.26, "spin": "both", "filling": 1.0, "share_on_the_near_atoms": 0.66, "largest_shares": {"C151": 0.35, "C122": 0.14, "C131": 0.08}}, {"eV": 2.58, "spin": "both", "filling": 1.0, "share_on_the_near_atoms": 0.7, "largest_shares": {"C131": 0.3, "C122": 0.26}}], "included_correction_for_periodic_images_eV": 0.67}], "higher_forms_with_the_passivant": {"charge +3": {"r²SCAN": [{"eV_higher": 0.35, "net_spin_moment_mu_B": 0, "new_bonds_angstrom": {"Si106–N284": 1.8, "C122–C151": 1.33, "C131–C151": 1.35, "Si144–N284": 1.78, "Si150–N284": 1.78}, "broken_bonds_angstrom": {"C151–Si166": 3.75, "C151–Si167": 3.37, "C151–Si172": 3.93}}, {"eV_higher": 0.62, "net_spin_moment_mu_B": 0, "new_bonds_angstrom": {"Si106–N284": 2.09, "C122–C131": 1.48, "C122–C151": 1.52, "C122–N284": 1.59, "Si144–N284": 1.98, "Si150–N284": 1.93}, "broken_bonds_angstrom": {"Si107–C122": 3.63, "C122–Si137": 3.55, "C122–Si139": 3.62}}]}, "charge +2": {"r²SCAN": [{"eV_higher": 0.51, "net_spin_moment_mu_B": 1, "new_bonds_angstrom": {"Si106–N284": 2.01, "Si107–Si137": 2.59, "C122–C131": 1.54, "C122–C151": 1.59, "C122–N284": 1.7, "Si144–N284": 1.93, "Si150–N284": 1.89}, "broken_bonds_angstrom": {"Si107–C122": 3.57, "C122–Si137": 3.49, "C122–Si139": 3.55}}, {"eV_higher": 0.64, "net_spin_moment_mu_B": 1, "new_bonds_angstrom": {"Si106–N284": 1.81, "C122–C151": 1.42, "C131–C151": 1.43, "Si144–N284": 1.78, "Si150–N284": 1.78}, "broken_bonds_angstrom": {"C151–Si166": 3.57, "C151–Si167": 3.16, "C151–Si172": 3.71}}]}, "charge +1": {"r²SCAN": [{"eV_higher": 0.76, "net_spin_moment_mu_B": 0, "new_bonds_angstrom": {"Si106–N284": 1.77, "Si144–N284": 1.77, "Si150–N284": 1.77}}, {"eV_higher": 1.14, "net_spin_moment_mu_B": 0, "new_bonds_angstrom": {"Si106–N284": 1.79, "C122–C151": 1.48, "C131–C151": 1.48, "Si144–N284": 1.77, "Si150–N284": 1.77}, "broken_bonds_angstrom": {"C151–Si166": 3.49, "C151–Si167": 2.55, "C151–Si172": 3.58}}]}, "charge 0": {"HSE06": [{"eV_higher": 0.1, "net_spin_moment_mu_B": 3, "new_bonds_angstrom": {"Si106–N284": 1.77, "Si144–N284": 1.77, "Si150–N284": 1.77}}], "r²SCAN": [{"eV_higher": 0.11, "net_spin_moment_mu_B": 3, "new_bonds_angstrom": {"Si106–N284": 1.78, "Si144–N284": 1.78, "Si150–N284": 1.78}}, {"eV_higher": 0.93, "net_spin_moment_mu_B": 1, "new_bonds_angstrom": {"Si106–N284": 1.76, "Si107–Si137": 2.48, "C122–C131": 1.57, "C122–C151": 1.6, "Si144–N284": 1.75, "Si150–N284": 1.77}, "broken_bonds_angstrom": {"Si107–C122": 3.45, "C122–Si137": 3.36}}]}, "charge −1": {"r²SCAN": [{"eV_higher": 0.54, "net_spin_moment_mu_B": 0, "new_bonds_angstrom": {"Si106–N284": 1.76, "Si144–N284": 1.77, "Si150–N284": 1.77}}]}, "charge −3": {"r²SCAN": [{"eV_higher": 1.09, "net_spin_moment_mu_B": 0, "new_bonds_angstrom": {"Si106–C122": 1.88, "Si106–C131": 1.9, "Si106–N284": 1.72, "Si144–N284": 1.76, "Si150–N284": 1.76}, "broken_bonds_angstrom": {"C99–Si106": 3.73, "C105–Si106": 3.69}}]}}, "charges_tried_and_not_held_with_the_passivant": {"r²SCAN": {"+4": "a hole lay in the stack's own filled states, wholly or in part"}}, "run_times": ["r²SCAN relaxation in our DFT code, 8 runs (282 to 283 atoms): 42 to 388 s each on 16 vCPUs (AMD EPYC, Intel Xeon, Intel Xeon 6975P-C).", "search of the defect's forms with the learned potential PET-MAD, 4 runs (282 atoms): 410 to 909 s each on 16 vCPUs (AMD EPYC, Intel Xeon).", "r²SCAN single point with a search for lower states in our DFT code (283 atoms): 96 s on 16 vCPUs (AMD EPYC).", "r²SCAN rough single points on the proposed forms in our DFT code, 9 runs (282 atoms): 20 to 287 s each on 16 vCPUs (AMD EPYC, AMD EPYC 9755, Intel Xeon, Intel Xeon 6975P-C).", "r²SCAN relaxation in our DFT code, 72 runs (282 to 283 atoms): 10 to 32 s each on one H100.", "relaxations with a learned potential, and not DFT, 28 runs (282 atoms): 4 to 23 s each on one shared H100.", "r²SCAN single point with a search for lower states in our DFT code, 15 runs (282 atoms): 11 to 38 s each on one H100.", "HSE06 relaxation in our DFT code (283 atoms): 272 s on 16 vCPUs (AMD EPYC).", "HSE06 single point with a search for lower states in our DFT code, 15 runs (282 to 283 atoms): 30 to 116 s each on one H100.", "HSE06 relaxation in our DFT code, 18 runs (282 atoms): 15 to 34 s each on one H100.", "HISS single point with a search for lower states in our DFT code, 14 runs (282 atoms): 45 to 114 s each on one H100.", "HISS single point with a search for lower states in our DFT code (283 atoms): 56 s on one H200.", "TASK single point with a search for lower states in our DFT code, 14 runs (282 atoms): 11 to 39 s each on one H100.", "TASK single point with a search for lower states in our DFT code (283 atoms): 86 s on 16 vCPUs (AMD EPYC)."]}